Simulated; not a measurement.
{"formula": "CaInPuBr6", "space_group": "P-31c", "property": "refractive index and optical absorption", "method": {"name": "r²SCAN+rVV10 by independent particles, moved to HSE06's gap, without excitons, local fields, phonons or spin–orbit coupling", "program": "dft", "known_error": "We have no test on magnets, and in our tests on 54 other crystals with direct gaps over 1.2 eV, it missed the refractive index measured below the gap by 3% on average."}, "notes": ["Spin–orbit coupling, which is left out, splits a partly filled f shell, and may change the gap and this spectrum markedly.", "The onsets share the error of HSE06's gap. We have no test on such magnets, and in our tests on four magnetic dioxides of actinides HSE06 missed the measured gap by 0.3 eV on average.", "The remaining notes are on the crystal's structure and ground state.", "A partly filled 5f shell has several states in r²SCAN, and a calculation can end in one that is up to 0.1 eV per atom above the lowest, with another gap and another ranking of the magnetic orders.", "r²SCAN puts the filled 5f levels of plutonium too high and the empty ones too low, so the real gap may be much wider than r²SCAN's, as it was by 1.5 to 2 eV in our tests of three dioxides.", "With spin–orbit coupling a gap in r²SCAN+rVV10 is usually too narrow, so it needn't be nearer the real one than the gap without.", "r²SCAN+rVV10 can choose the wrong magnetic order, or give one to a crystal that really has none."], "caution": "Some of these results are doubtful; see the notes after them.", "values": {"refractive_index_at_long_wavelengths": 1.86, "electronic_permittivity": 3.44, "refractive_index_at_589_nm": 1.91, "refractive_index_at_589_nm_by_polarisation": {"across c": 1.92, "along c": 1.89}, "birefringence_at_long_wavelengths": 0.023, "birefringence_at_589_nm": 0.025, "abbe_number": null, "onset_of_direct_absorption_at_1_per_μm_eV": 2.85, "onset_above_band_gap_eV": 0.22, "onset_of_direct_absorption_at_10_per_μm_eV": 4.92, "direct_absorption_at_589_nm_per_μm": 0, "efficiency_of_an_ideal_solar_cell_0.5_μm_thick_by_direct_absorption_percent": 5.0}, "structure": {"cell": {"a": 7.464, "c": 13.49}, "sites": [["Ca", "2c", "1/3", "2/3", 0.25], ["In", "2b", 0, 0, 0], ["Pu", "2d", "2/3", "1/3", 0.25], ["Br", "12i", 0.0006, 0.367, 0.629]], "relaxed_in": "r²SCAN+rVV10", "starting_structure": "a calculated one from the Alexandria database"}, "ground_state": {"method": "r²SCAN+rVV10", "program": "dft", "energy_above_hull_meV_per_atom": 37, "magnetic_order": "ferromagnetic", "kind_of_order_is_decided_in_this_method": false}, "notes_on_the_results": {"notes": ["Every transition is moved up by 1.61 eV, which makes the least direct gap 2.69 eV, as in HSE06. The band gap in HSE06 is 2.63 eV, and without phonons nothing is absorbed between the two.", "The transition across r²SCAN+rVV10's least direct gap, at M, is forbidden or nearly so: its Kane energy 2|p|²/m is under 0.01 eV. The first transition at that point whose mean Kane energy is 1 eV or more lies 2.82 eV higher.", "The polarisations' onsets lie close together: their spread, from where one reaches 1 per μm to where all do, is 0.05 eV.", "Up to 10 eV, the mean ε₂, smoothed by 0.1 eV, has peaks of 0.27 at 3.6 eV, 4.0 at 5.8 eV and 4.6 at 8.3 eV.", "The mean index rises by 0.0475 from 656 to 486 nm, for an Abbe number of 19.1, which doesn't count, since the crystal absorbs at or near those wavelengths.", "Sunlight (AM1.5G) offers 4.7 mA/cm² above the band gap of 2.63 eV, of which a film 500 nm thick on a mirror, with no reflection at its front, absorbs 2.3 by direct transitions. With only the radiative loss of a perfect absorber with that gap, a film's efficiency would be 5.0%. That is as uncertain as the absorption near the edge.", "The shift exceeds the gap that it corrects, so the strength of the absorption near the edge is uncertain. Where that absorption is strong, the index is uncertain too, even at long wavelengths. In a magnet one shift for all transitions is crude, and those within an ion's own shell, which colour many such crystals, are missing. Its magnetic order, with its orbitals, has less symmetry than the given structure, and so adds to any difference between polarisations. Domains, or warmth, would average that part out. With Pu, spin–orbit coupling could lower the edge by anything from almost nothing to about 1.2 eV, and no value from this spectrum is corrected for that. If p, d or f levels of Pu form a band edge, spin–orbit coupling mixes them, which can brighten a weak or forbidden transition, though not one that parity forbids. r²SCAN+rVV10 misplaces the f levels of Pu, so the transitions from or to them are unreliable.", "The order of its spins splits polarisations that the given structure makes alike, so the spread of the onsets is unsure, and the birefringence may owe something to that order.", "The remaining notes are on the crystal's structure and ground state.", "The ground state's moments on plutonium are the spins alone, without the orbital moments that spin–orbit coupling brings. The real moments on plutonium, and their order, may be quite different, or they may vanish.", "The magnetic order is undecided, since the lowest states are too close to rank with confidence.", "A distortion to a lower symmetry strains the crystal by up to 0.4% and shifts atoms by up to 0.02 Å, which is averaged out in the structure that is given."]}, "run_times": {"this_property": ["HSE06 single point with band energies, 2 runs (18 atoms, 12 k-points, bands at 5 k-points, spin-polarised): 8.0 to 19 min each on 32 vCPUs (Intel Xeon).", "PBEsol+U single point, 2 runs (18 atoms, 4 k-points, spin-polarised): 31 to 39 s each on 4 vCPUs (Intel Xeon).", "PBEsol+U search for the lowest filling of the orbitals (18 atoms, 4 k-points, spin-polarised, light settings): 4.5 min on 4 vCPUs (Intel Xeon).", "r²SCAN+rVV10 single point with independent-particle optics, 2 runs (18 atoms, 60 k-points, spin-polarised): 3.9 min (1 k-point for the optics, 65 empty bands) and 42 min (144 empty bands, k·p interpolation between the k-points) on 16 vCPUs (Intel Xeon).", "Together these used 27 vCPU-hours."]}}